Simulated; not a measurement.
{"property": "binding energies and charge levels of a defect pair", "host": "SiGe, ordered as zinc blende (the real alloy is random)", "formula": "SiGe", "space_group": "F-43m", "defect": "Ga on a site of Si next to P on a site of Si", "symbol": "Ga_Si–P_Si", "method": "The defects' values and the gaps are calculated by DFT, and not measured. The main ones are the hybrid HSE06's, with r²SCAN's beside them where those were obtained. The program is the DFT code, a plane-wave PAW code, at 420 eV, with one mean-value k-point in each supercell. In every functional the cell is held at r²SCAN's lattice, and the host's sites and the distances between them are r²SCAN's. At each charge r²SCAN relaxed many starts in the small cell (sites, bonds made or broken, spins and random moves), and the best of those in the main cell. HSE06 then relaxed the best few at the charges that might be stable, with further starts where a carrier might settle on one atom. In the main cell the lowest states' energies add r²SCAN's change from that k-point to a 2×2×2 mesh. Charged cells have Kumagai and Oba's correction (Phys. Rev. B 89, 195205), by our own code, with the static permittivity. Band edges are the perfect crystal's in the same functional, a hybrid's from a coarse mesh plus r²SCAN's change to a fine one, and they aren't shifted to the measured gap. As a check of the size, r²SCAN's lowest structures were relaxed again in the large cell. There is no spin–orbit coupling, dispersion term or vibrational energy. Each run's spin is collinear and fixed. Open shells with no net spin were tried only on dangling bonds in a covalent crystal, or where some moments had turned over by themselves. Holes on separate anions were mostly tried only with parallel spins, so their net spin is undecided.", "known_error": "Against 60 measured levels of pairs, most of them in Si and none a deep one in an oxide, this method's HSE06 missed by 0.09 eV on average and by at most 0.42, so close levels or spins may be in the wrong order, and 14 of the 60 came out metastable or at or beyond a band's edge. Against 18 measured binding energies HSE06 missed by 0.21 eV on average and by at most 0.74, nearly always binding too strongly. Other functionals' values weren't checked against measurements. Levels in wide-gap oxides and nitrides are probably less sure, since they move with the share of exact exchange. The large cell moved about 95% of r²SCAN's levels and bindings by 0.09 eV or less, though it tends to move a layered host's further. Searching 61 defects again, with three times the random moves, found a lower state in HSE06 for 5 of them, by 0.2 to 0.5 eV, and at 7 of 183 stable charges.", "definitions": "The two parts are nearest neighbours of their kinds of site, and an interstitial lies beside its partner or on an atom beside it. A binding energy is the separate parts' energy less the pair's, so it's positive where they attract. At a fixed charge the parts share it in the cheapest way that their counted states allow, which may leave a hole (h⁺) or an electron (e⁻) to the crystal. At a given Fermi level each has its own stable charge, and electrons come and go at that level. A neutral defect is the lowest of its neutral state and its charged ones with their carriers given to the crystal, at the band's edge or self-trapped. Each charge has the lowest sites, shape and spin that were found for it, so a level may join states on unlike sites. Levels are thermodynamic. Stable charges, structures and unlabelled values are HSE06's. A level at or just beyond an edge is of a localised state, and may lie inside the real gap, above all where HSE06's is too narrow. Another functional's values are for the same charges, from its own valence band, and may lie outside its own gap. They're left out where no such state was obtained in it, or its lowest isn't counted. A state isn't counted if a carrier has over 30% of its weight spread on the far half of the atoms, so shallow, hydrogen-like levels are missing, and such a donor or acceptor shows as charged across the gap. Nor is one in which the host breaks down at an extreme charge, by joining its anions with more holes than the parts bring or by further atoms leaving their sites, though most that have a milder charge's shape do count, as do most pairs with v_O at +2. Such states weren't searched in full. A state's energy is its cell's less the perfect cell's, with its electrons exchanged at the valence band's top and no reservoir for its atoms. Its nearest atoms are in Å from its middle. An atom's moment is the spin in its share of the cell, which can be a neighbour's dangling bond's. A small v is a vacancy.", "notes_with_values_in_HSE06_unless_they_name_another_method": ["Some of these results are doubtful; see the notes after them."], "band_gap_eV": {"HSE06": 1.1, "r2SCAN": 0.77}, "binding_energies": {"at_fixed_charge": [{"reaction": "Ga_Si(-1) + P_Si(+1) → Ga_Si–P_Si(0)", "binding_eV": {"HSE06": 0.3, "r2SCAN": 0.3, "r2SCAN_in_the_large_cell": 0.29}}], "by_fermi_level_in_HSE06": [{"fermi_level": "the valence band's top", "reaction": "Ga_Si(-1) + P_Si(+1) → Ga_Si–P_Si(0)", "binding_eV": {"HSE06": 0.3}}, {"fermi_level": "mid-gap", "reaction": "Ga_Si(-1) + P_Si(+1) → Ga_Si–P_Si(0)", "binding_eV": {"HSE06": 0.3}}, {"fermi_level": "the conduction band's bottom", "reaction": "Ga_Si(-1) + P_Si(+1) → Ga_Si–P_Si(0)", "binding_eV": {"HSE06": 0.3}}], "between_neutral_defects_in_HSE06": {"binding_eV": {"HSE06": 1.4}, "with_their_carriers_in_the_crystal": ["Ga_Si(-1)", "P_Si(+1)"]}, "further_apart_in_r2SCAN": {"charge": 0, "about": "Some pairings beyond nearest neighbours, on the nearest pair's kinds of site, each relaxed once at its spin, with no search. A negative energy means that it's bound more strongly.", "pairings": [{"sites_apart_Å": 5.55, "energy_above_the_nearest_pair_eV": {"r2SCAN": 0.09}}]}}, "stable_charges_in_HSE06": [0], "charge_transition_levels": [], "parts_alone": {"Ga_Si": {"stable_charges_in_HSE06": [-1], "charge_transition_levels": []}, "P_Si": {"stable_charges_in_HSE06": [1], "charge_transition_levels": []}}, "states": [{"method": "HSE06, with r²SCAN's change to the finer mesh in its energy", "charge": 0, "stable_for_fermi_levels_eV": [0.0, 1.1], "net_spin_μB": 0, "structure": "One P lies on a 4-fold site of Si, with 4 Ge at 2.39 to 2.41 Å. One Ga lies on a 4-fold site of Si, with 4 Ge at 2.41 to 2.43 Å. Those two atoms are 3.94 Å apart.", "energy_eV": {"HSE06": -3266.974}, "of_which_Kumagai_Oba_correction_eV": 0, "nearest_atoms": ["P -1.39 1.39 0.02", "Ga 1.39 -1.39 -0.02", "Ge -2.78 2.78 1.39", "Ge 0.00 0.00 1.40", "Ge -2.76 -0.01 -1.38", "Ge 0.01 2.76 -1.38", "Ge 2.81 0.01 -1.39", "Ge -0.01 -2.81 -1.39", "Ge 2.78 -2.78 1.41"]}], "search": {"charges_tried": [-2, -1, 0, 1, 2], "r2SCAN_relaxations_in_the_small_cell": 201, "r2SCAN_relaxations_in_the_main_cell": 8, "HSE06_relaxations": 1}, "host_crystal": {"lattice": "relaxed in r²SCAN", "primitive_cell_Å": ["2.7725 -2.7725 0.0000", "-2.7725 0.0000 -2.7724", "2.7725 2.7725 0.0000"], "atoms_Å": ["Ge 2.7725 2.7725 0.0000", "Si 1.3863 -1.3863 -1.3862"], "static_permittivity_in_r2SCAN_xx_yy_zz": [13.0, 13.0, 13.0], "supercells": {"small": {"atoms": 64, "nearest_image_Å": 11.1}, "main": {"atoms": 216, "nearest_image_Å": 16.6, "matrix": [[3, 6, 3], [3, 0, 3], [3, 0, -3]], "k_point": [0.23, -0.23, -0.25]}, "large": {"atoms": 512, "nearest_image_Å": 22.2}}}, "notes_on_the_results": {"notes_with_values_in_HSE06_unless_they_name_another_method": ["Ga_Si–P_Si(0) is metastable: in r²SCAN the same atoms are 0.49 eV lower as another defect, which isn't counted and wasn't itself searched. There: One Ge lies on a 4-fold site of Si, with 1 P at 2.40 Å and 3 Ge at 2.45 to 2.46 Å. One Ga lies on a 4-fold site of Si, with 1 P at 2.42 Å and 3 Ge at 2.42 Å. One P lies on a 4-fold site of Ge, with 2 Si at 2.32 Å, 1 Ge at 2.40 Å and 1 Ga at 2.42 Å.", "P_Si(+1) is metastable: in r²SCAN the same atoms are 0.15 eV lower as another defect, which isn't counted and wasn't itself searched. There: One P lies on a 4-fold site of Ge, with 3 Si at 2.35 Å and 1 Ge at 2.43 Å. One Ge lies on a 4-fold site of Si, with 1 P at 2.43 Å and 3 Ge at 2.45 to 2.46 Å. Those two atoms are 2.43 Å apart."]}, "run_times": ["search of many r²SCAN relaxations, four at a time, in the small cell, 9 runs (64 atoms): 450 to 1,157 s each on 16 vCPUs (AMD EPYC).", "r²SCAN relaxation, in the main cell, 10 runs: 5 to 8 s each on one H100.", "HSE06 band edges, in the primitive cell (2 atoms): 12 s on 32 vCPUs (AMD EPYC).", "r²SCAN band edges, in the primitive cell, 2 runs (2 atoms): 7 to 19 s each on 32 vCPUs (AMD EPYC).", "HSE06 relaxation, in the main cell, 2 runs: 10 to 12 s each on one H100.", "r²SCAN single point, in the main cell on 2×2×2 k-points, 4 runs: 7 to 8 s each on one H100.", "r²SCAN single point, in the main cell: 4 s on one H100.", "r²SCAN relaxation, in the large cell, 2 runs: 13 to 15 s each on one H100."]}